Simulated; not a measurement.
{"formula": "C", "space_group": "R-3m", "property": "optical response and colour of a metal", "method": {"name": "r²SCAN+rVV10", "program": "dft", "known_error": "In our tests on 21 metals, its reflectance near 633 nm missed the measured one by 4 percentage points in the median, but by 19 to 28 in copper, TiN and AuAl₂, and in an earlier test by 38 in VN."}, "notes": ["The spectrum is that of independent particles, without local fields or spin–orbit coupling. The free electrons' damping isn't calculated, but taken as 0.1 eV. The transitions between bands are smeared by 0.1 eV, and their lifetimes, which would smooth peaks and dips, are left out.", "A reflectance is a flat surface's at normal incidence, and the colour is that of its mirror reflection in daylight. They and ε are means over polarisations. The film is free-standing and has that mean ε, and the sunlight is AM1.5G. The sphere is far smaller than the wavelength, and a value for a range is a mean over photon energy. The dip is the lowest clear local minimum from 390 to 750 nm, and its place is only rough.", "Local fields would change ε most for light polarised perpendicular to its layers."], "caution": "Some of these results are doubtful; see the notes after them.", "values": {"unscreened_plasma_energy_of_free_electrons_eV": null, "polarisation_of_plasmon_and_onset": "none, as they are those of the mean ε", "lowest_plasmon_eV": null, "interband_onset_eV": null, "reflectance_percent": {"450 nm": 23, "550 nm": 24, "633 nm": 25, "650 nm": 25}, "permittivity_at_633_nm": {"ε1": 4.6, "ε2": 5.8}, "dip_in_reflectance": {"wavelength_nm": 460, "reflectance_percent": 23}, "interband_ε2": {"0.5 eV": 19, "0.75 eV": 13, "1 eV": 9.7, "1.25 eV": 8.0, "1.5 eV": 6.9, "2 eV": 5.7, "3 eV": 5.3, "5 eV": 3.6}, "colour_CIELAB": {"L*": 56, "a*": 1, "b*": 1, "C*": 1}, "sunlight_absorbed_by_an_opaque_piece_percent": 73, "daylight_through_a_10_nm_film_percent": 57, "width_of_hyperbolic_range_eV": 0.0, "absorption_of_a_small_sphere_in_water_um2_per_um3": {"400 to 700 nm": 10, "700 to 1350 nm": 5.8}, "mean_interband_ε2_from_800_to_2500_nm": 11}, "structure": {"cell": {"a": 2.455, "c": 10.049}, "sites": [["C", "6c", 0, 0, 0.1667]], "relaxed_in": "r²SCAN+rVV10", "starting_structure": "a measured one from the Crystallography Open Database"}, "ground_state": {"method": "r²SCAN+rVV10", "program": "dft", "energy_above_hull_meV_per_atom": 0, "magnetic_order": "none"}, "notes_on_the_results": {"notes": ["In this method it is a semimetal, whose few free carriers depend on how the Fermi level is smeared. Their plasma energy comes out about 0.6 eV (0.7 across c and 0.1 along c), which is too rough to count as a value, and the plasmon gets none either.", "Up to 8 eV, the mean ε₂ of the transitions between bands has a local peak of 13 at 4.3 eV. It is already over 1 at 0.3 eV, the lowest energy that is looked at, so no onset is given.", "At 633 nm, by axis, ε is 5.4 + 8.5i across c and 3.0 + 0.41i along c. Depending on the polarisation, it reflects 33% across c and 8% along c, a contrast of 26 points by the unrounded values.", "The absorption of a small sphere of it in water has no strong, clear peak between 0.5 and 5 eV, but rises to 68 μm² per μm³ by 5 eV. The sphere's plasmon needs ε₁ near −3.5 and a small ε₂.", "From 4.30 eV to 7.10 eV, ε₁ is negative for one polarisation and positive for another. But to count as hyperbolic it has to be larger in size than ε₂ in both, and no such range is 0.05 eV wide. Within that stretch it comes nearest at 5.56 eV, where ε is −2.7 + 2.8i across c and 2.7 + 0.20i along c.", "The remaining notes are on the crystal's structure and ground state.", "The ground state's bands, in r²SCAN+rVV10, touch or overlap only slightly, and that functional can close a real gap."]}, "run_times": {"this_property": ["r²SCAN+rVV10 single point with independent-particle optics (2 atoms, 2,048 k-points, 8 empty bands): 8.4 min on 4 vCPUs (AMD EPYC)."]}}